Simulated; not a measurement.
{"subject": "A step of wet etching: the Si–O bond of Si(CH₃)₂(OH)–OSiH₃, attacked in water by H₂F₃⁻, with 3 further water molecules", "context": "The cluster is a free molecule that stands for one site of a low-k organosilicate, with no lattice to hold it. The etchant is met in concentrated HF. Clusters and etchants are crossed systematically, so this needn't be a workable etch, and one step's rate isn't a film's etch rate.", "cluster_smiles": "C[Si:1](C)(O)[O:2][SiH3]", "etchant_smiles": "[F-:3].F.F", "numbered_atoms": "1 is the centre, 2 leaves it, and 3 or an atom like it attacks. Protons on N, O, S and halogens are free to move, so the names are of the starting forms.", "total_charge": -1, "method": {"search": "A learned potential (OrbMol-v2), with a correction for the solvent that we fitted to DFT, searched at random for the complexes, intermediates and saddles, with protons passing directly or by way of the other molecules. It kept only paths on which the named etchant breaks the named bond, though a water may bind the centre too, and which leave the cluster's other bonds whole. So an attack by another of the molecules, on another bond or on a capping group may be faster. Most of that search ran on a quicker network that we taught to copy the potential, which then refined the lowest. All structures are closed shells, so no path by way of radicals, or of the solid's own electrons and holes, was searched.", "structures_and_vibrations": "B3LYP-D4 in PySCF, in a C-PCM continuum of water with SMD's radii (but at least 2 Å for metals), then converged the lowest candidates, followed each saddle downhill to both its ends by relaxations in short steps, and gave the vibrations, by differences of its forces. Its basis is def2-SVP on H to F, and def2-TZVP on heavier atoms without the main groups' f functions, with diffuse functions on N, chalcogens and halogens. Every structure, vibration and energy here is from DFT or beyond. ", "energies": "Final energies are single points by PySCF, in the def2-TZVPD basis with density fitting, in SMD's continuum of water at 25 °C, with SMD18's radii for Br and I and at least 2 Å for each metal. Elements past Kr have def2's scalar-relativistic core potentials, and there is no other relativity, no spin–orbit coupling and no counterpoise correction. The second continuum is C-PCM, with 1.2 times the van der Waals radii (1.32 Å for H, and at least 2.4 Å for metals) and no surface tensions. The values in a vacuum are on the same structures. There most ions with two or more negative charges don't bind their last electrons, which only the basis holds in. CCSD(T) is a composite estimate of its basis limit in a vacuum, with ωB97M-V's solvation energy added: Hartree–Fock in quadruple zeta, MP2's correlation extrapolated from triple and quadruple zeta (both by PySCF), and Psi4's DLPNO-CCSD(T) less its local MP2 in triple zeta, with its normal cut-offs, but for a tight one on pairs and looser ones on triples. The bases are jun-cc-pV(n+d)Z for H, B to F and Al to Cl, cc-pwCVnZ for the d block, and aug-cc-pwCVnZ less its highest diffuse shell for the heavier p block, with core potentials from Cu on. The d block's outer cores and the heavier p block's d shells are correlated, and other cores are frozen. On 14 small reactions of ours, the local approximation was 0.014 eV (0.6% of their mean size) from canonical CCSD(T) on average, and at most 0.04 eV (3%), and bound every complex a little too weakly.", "charges_and_bond_orders": "Charges, Wiberg's bond orders (both in intrinsic atomic orbitals) and frontier levels are ωB97M-V's in SMD. Atoms are numbered by their lines in that point's own structure, and angles are in degrees.", "free_energies": "A free energy adds to each method's energy the zero-point and thermal terms of a rigid rotor and harmonic oscillator, with Grimme's free-rotor entropy for soft modes, at 1 mol/L. Each state is the lowest arrangement that was found for it, with no symmetry number or entropy of conformers, so values are for one bond. Changes of conformer and of hydrogen bonds, the moves of protons away from an intermediate's centre or within the reactants' and products' complexes, and a metal's uptake of water are all taken to be fast.", "barriers_and_rates": "The barrier is the largest rise in free energy along the path, from the separate reactants, their complex, or any intermediate that is reached before that rise's top. B3LYP-D4, with estimated thermal terms, judges which minima off the path are so reached. But where such a minimum seemed deep enough to raise the barrier, and its way in lay within about 30 kJ/mol of that top, ωB97M-V at 25 °C settles it for all methods. Every method's barrier is along the path that is lowest by ωB97M-V, which needn't be its own lowest. Rates are Eyring's, with no tunnelling or recrossing. The continuum is that of pure water at 25 °C at every temperature, which is a rough stand-in for a hot or concentrated bath, and its own entropy is counted in the energy. Bringing molecules together costs a gas's entropy here, so a barrier from the separate reactants probably grows too fast with temperature, by roughly 15 kJ/mol in 100 K, and these rates give no reliable activation energy."}, "known_errors": "These calculations missed their check against measurements, in every method. On 31 measured rates of molecules in water, ωB97M-V's barriers are 13 kJ/mol (17%) off on average, which is over a hundredfold in rate. It orders 49 of 53 clearly different pairs of molecules' rates rightly, but its differences are about as far off as the measured ones are large. Against 19 etch rates of Si, Ge and their compounds, each taken as one site's barrier, it's 27 kJ/mol (30%) off, and orders only 16 of 21 clear pairs rightly, so it doesn't predict selectivities. Its 22 activation energies are 30 kJ/mol (51%) too low on average. No molecule tested an oxidation, fluoride's attack on Si, or any bond of Si or Ge but Si–O, and nothing tested HfO₂, ZrO₂, a low-k film or any III–V compound but AlN. For Si–O bonds, ωB97M-V's barriers are 13 kJ/mol (19%) too high on average for four methylsiloxanes with H₃O⁺ and OH⁻, but 30 (30%) too low against six etch rates of silica. In our own tests, three new searches in place of the one, with an earlier and less thorough way of following them up, moved 102 barriers by 4 kJ/mol (6%) on average, 13 of them by over 10, and by at most 26. Converging and vibrating the structures again in a triple-zeta basis on every atom moved 21 smaller cases' barriers by 1.2 kJ/mol (1.4%) on average, and by at most 4. The forces leave out the grid's response. Adding it, on a finer grid, moved 34 structures' free energies by 0.3 kJ/mol on average (0.4% of a typical barrier), and by at most 3.", "separate_reactants": {"about": "The zero of every level is the cluster alone at 1 mol/L, and the etchant together with its waters at 1 mol/L, each in the continuum.", "cluster": {"centre": "Si2", "centre's_charge": 1.73, "centre's_neighbours": [{"atoms": "Si2–O5", "group": "O(Si), which leaves", "length_ang": 1.656, "bond_order": 0.71, "charge": -1.01, "hydrogen_bonds_accepted": 0}, {"atoms": "Si2–C1", "group": "CH₃", "length_ang": 1.851, "bond_order": 0.82, "charge": -0.93, "angle_from_the_leaving_atom": 110}, {"atoms": "Si2–C3", "group": "CH₃", "length_ang": 1.852, "bond_order": 0.81, "charge": -0.93, "angle_from_the_leaving_atom": 107}, {"atoms": "Si2–O4", "group": "OH", "length_ang": 1.665, "bond_order": 0.75, "charge": -0.91, "hydrogen_bonds_accepted": 0, "angle_from_the_leaving_atom": 109}], "highest_filled_eV": -10.404, "lowest_empty_eV": 0.868}, "etchant_with_its_waters": {"molecules": "HF₂⁻ + HF + 3 H₂O", "highest_filled_eV": -11.493}}, "mechanism": "associative: the centre takes a new group, and the bond breaks afterwards", "lowest_path_found": [{"point": "the reactants' complex", "molecules": "Si₂C₂H₁₀O₂ + HF₂⁻ + HF + 3 H₂O", "free_energy_at_25_C_kJ_per_mol": {"ωB97M-V": 23.3, "PBE0-D3(BJ)": 18.5, "r²SCAN-D4": 12.1, "LC-ωPBE-D3(BJ)": 24.1, "ωB97M-V in C-PCM": 29.2}, "energy_without_thermal_terms_by_ωB97M-V_kJ_per_mol": -34.9, "centre": "Si2", "centre's_charge": 1.72, "centre's_neighbours": [{"atoms": "Si2–O5", "group": "O(Si), which leaves", "length_ang": 1.656, "bond_order": 0.7, "charge": -1.01, "hydrogen_bonds_accepted": 0}, {"atoms": "Si2–C1", "group": "CH₃", "length_ang": 1.856, "bond_order": 0.81, "charge": -0.93, "angle_from_the_leaving_atom": 109}, {"atoms": "Si2–C3", "group": "CH₃", "length_ang": 1.851, "bond_order": 0.82, "charge": -0.93, "angle_from_the_leaving_atom": 109}, {"atoms": "Si2–O4", "group": "OH", "length_ang": 1.659, "bond_order": 0.75, "charge": -0.9, "hydrogen_bonds_accepted": 1, "angle_from_the_leaving_atom": 107}], "imaginary_modes_counted_as_real_per_cm": ["14i"]}, {"point": "saddle 1", "what": "Between the two ends of its descents, Si2–F7 forms.", "unstable_mode_per_cm": "139i", "that_mode_mostly_changes": ["Si2–F7"], "free_energy_at_25_C_kJ_per_mol": {"ωB97M-V": 73.5, "PBE0-D3(BJ)": 78.0, "r²SCAN-D4": 69.0, "LC-ωPBE-D3(BJ)": 79.6, "ωB97M-V in C-PCM": 78.8}, "energy_without_thermal_terms_by_ωB97M-V_kJ_per_mol": 6.9, "centre": "Si2", "centre's_charge": 1.68, "centre's_neighbours": [{"atoms": "Si2–O5", "group": "O(Si), which leaves", "length_ang": 1.732, "bond_order": 0.59, "charge": -1.01, "hydrogen_bonds_accepted": 1}, {"atoms": "Si2–C1", "group": "CH₃", "length_ang": 1.864, "bond_order": 0.82, "charge": -0.91, "angle_from_the_leaving_atom": 99}, {"atoms": "Si2–C3", "group": "CH₃", "length_ang": 1.865, "bond_order": 0.82, "charge": -0.91, "angle_from_the_leaving_atom": 102}, {"atoms": "Si2–O4", "group": "OH", "length_ang": 1.695, "bond_order": 0.69, "charge": -0.87, "hydrogen_bonds_accepted": 1, "angle_from_the_leaving_atom": 94}, {"atoms": "Si2–F7", "group": "F", "length_ang": 2.252, "bond_order": 0.19, "charge": -0.71, "hydrogen_bonds_accepted": 1, "angle_from_the_leaving_atom": 170}], "other_imaginary_modes_counted_as_real_per_cm": ["30i"]}, {"point": "intermediate 1", "what": "an adduct", "molecules": "Si₂C₂H₁₀O₂F⁻ + 2 HF + 3 H₂O", "free_energy_at_25_C_kJ_per_mol": {"ωB97M-V": 63.6, "PBE0-D3(BJ)": 68.0, "r²SCAN-D4": 58.4, "LC-ωPBE-D3(BJ)": 70.5, "ωB97M-V in C-PCM": 68.9}, "energy_without_thermal_terms_by_ωB97M-V_kJ_per_mol": -5.3, "centre": "Si2", "centre's_charge": 1.69, "centre's_neighbours": [{"atoms": "Si2–O5", "group": "O(Si), which leaves", "length_ang": 1.846, "bond_order": 0.47, "charge": -1.02, "hydrogen_bonds_accepted": 1}, {"atoms": "Si2–C1", "group": "CH₃", "length_ang": 1.881, "bond_order": 0.79, "charge": -0.91, "angle_from_the_leaving_atom": 92}, {"atoms": "Si2–C3", "group": "CH₃", "length_ang": 1.879, "bond_order": 0.8, "charge": -0.91, "angle_from_the_leaving_atom": 94}, {"atoms": "Si2–O4", "group": "OH", "length_ang": 1.717, "bond_order": 0.67, "charge": -0.86, "hydrogen_bonds_accepted": 1, "angle_from_the_leaving_atom": 87}, {"atoms": "Si2–F7", "group": "F", "length_ang": 1.819, "bond_order": 0.4, "charge": -0.65, "hydrogen_bonds_accepted": 1, "angle_from_the_leaving_atom": 172}]}, {"point": "saddle 2", "what": "Between the two ends of its descents, Si2–O5 breaks and H30 moves from O12 to O5.", "unstable_mode_per_cm": "545i", "that_mode_mostly_changes": ["O5–H30", "O12–H30"], "free_energy_at_25_C_kJ_per_mol": {"ωB97M-V": 63.9, "PBE0-D3(BJ)": 72.0, "r²SCAN-D4": 62.7, "LC-ωPBE-D3(BJ)": 68.6, "ωB97M-V in C-PCM": 75.8}, "energy_without_thermal_terms_by_ωB97M-V_kJ_per_mol": 18.8, "centre": "Si2", "centre's_charge": 1.71, "centre's_neighbours": [{"atoms": "Si2–O5", "group": "O(Si), which leaves", "length_ang": 1.932, "bond_order": 0.38, "charge": -0.93, "hydrogen_bonds_accepted": 1}, {"atoms": "Si2–C1", "group": "CH₃", "length_ang": 1.875, "bond_order": 0.79, "charge": -0.91, "angle_from_the_leaving_atom": 90}, {"atoms": "Si2–C3", "group": "CH₃", "length_ang": 1.875, "bond_order": 0.79, "charge": -0.91, "angle_from_the_leaving_atom": 90}, {"atoms": "Si2–O4", "group": "OH", "length_ang": 1.691, "bond_order": 0.71, "charge": -0.89, "hydrogen_bonds_accepted": 0, "angle_from_the_leaving_atom": 84}, {"atoms": "Si2–F9", "group": "F", "length_ang": 1.794, "bond_order": 0.43, "charge": -0.64, "hydrogen_bonds_accepted": 1, "angle_from_the_leaving_atom": 173}], "other_changing_bonds": [{"atoms": "O5–H30", "length_ang": 1.236, "bond_order": 0.39}, {"atoms": "O12–H30", "length_ang": 1.179, "bond_order": 0.45}], "other_imaginary_modes_counted_as_real_per_cm": ["10i"]}, {"point": "the products' complex", "molecules": "SiC₂H₇OF + SiH₄O + F⁻ + HF + 3 H₂O", "free_energy_at_25_C_kJ_per_mol": {"ωB97M-V": 16.6, "PBE0-D3(BJ)": 15.1, "r²SCAN-D4": 8.3, "LC-ωPBE-D3(BJ)": 22.3, "ωB97M-V in C-PCM": 24.3}, "energy_without_thermal_terms_by_ωB97M-V_kJ_per_mol": -44.1, "centre": "Si2", "centre's_charge": 1.78, "centre's_neighbours": [{"atoms": "Si2–O5", "group": "OH(Si), which leaves", "length_ang": 3.695, "bond_order": 0, "charge": -0.92, "hydrogen_bonds_accepted": 1}, {"atoms": "Si2–C1", "group": "CH₃", "length_ang": 1.847, "bond_order": 0.82, "charge": -0.94}, {"atoms": "Si2–C3", "group": "CH₃", "length_ang": 1.845, "bond_order": 0.83, "charge": -0.93}, {"atoms": "Si2–O4", "group": "OH", "length_ang": 1.648, "bond_order": 0.77, "charge": -0.9, "hydrogen_bonds_accepted": 1}, {"atoms": "Si2–F7", "group": "F", "length_ang": 1.641, "bond_order": 0.6, "charge": -0.6, "hydrogen_bonds_accepted": 0}], "imaginary_modes_counted_as_real_per_cm": ["6i"]}], "barrier": {"at_25_C_kJ_per_mol": {"ωB97M-V": 73.5, "PBE0-D3(BJ)": 78.0, "r²SCAN-D4": 69.0, "LC-ωPBE-D3(BJ)": 79.6, "ωB97M-V in C-PCM": 78.8}, "range_over_the_methods_kJ_per_mol": 10.6, "that_range_as_percent_of_ωB97M-V's_barrier": 14, "by_ωB97M-V_it_runs": "from the separate reactants to saddle 1", "its_parts_by_ωB97M-V_kJ_per_mol": {"energy_in_a_vacuum": -27.7, "the_continuum": 34.6, "zero_point_energy": 10.9, "thermal_enthalpy": -1.3, "minus_T_times_entropy": 57.0}, "the_same_rise_by_the_structures'_B3LYP-D4_kJ_per_mol": 80.8}, "rates": [{"celsius": 25, "barrier_by_ωB97M-V_kJ_per_mol": 73.5, "log10_of_the_rate_per_second_with_1_mol_per_L_of_etchant": {"ωB97M-V": -0.1, "PBE0-D3(BJ)": -0.9, "r²SCAN-D4": 0.7, "LC-ωPBE-D3(BJ)": -1.2, "ωB97M-V in C-PCM": -1.0}, "log10_of_the_dilute_rate_constant_from_the_separate_reactants_by_ωB97M-V_L_per_mol_s": -0.1}, {"celsius": 80, "barrier_by_ωB97M-V_kJ_per_mol": 84.6, "log10_of_the_rate_per_second_with_1_mol_per_L_of_etchant": {"ωB97M-V": 0.4, "PBE0-D3(BJ)": -0.3, "r²SCAN-D4": 1.0, "LC-ωPBE-D3(BJ)": -0.5, "ωB97M-V in C-PCM": -0.4}}], "net_reaction": {"about": "That bond's reaction with the neutral reagent, between separate molecules in the continuum with no explicit water, each at 1 mol/L but for water, which is pure. Against eight measured equilibria, ωB97M-V's net reactions are 28 kJ/mol (109%) too favourable for the four in which HF replaces a borate's OH, and 6 (47%) off on average for the rest. Against the NBS tables (Wagman et al., J. Phys. Chem. Ref. Data 11, Suppl. 2, 1982), ωB97M-V in SMD hydrates a lone HF 14 kJ/mol (43%) too weakly, and a water 4 kJ/mol (16%) too strongly, which by itself makes the side with HF too high.", "smiles": "C[Si](C)(O)O[SiH3] + F >> C[Si](C)(O)F + O[SiH3]", "free_energy_at_25_C_kJ_per_mol": {"ωB97M-V": -35.9, "PBE0-D3(BJ)": -33.6, "r²SCAN-D4": -38.2, "LC-ωPBE-D3(BJ)": -32.8, "CCSD(T)": -33.4, "ωB97M-V in C-PCM": -32.7}, "energy_without_thermal_terms_by_ωB97M-V_kJ_per_mol": -30.5}, "other_saddles_or_held_points": {"about": "These are the structures' own B3LYP-D4 energies, with no thermal terms, above the reactants' complex. None is on the paths above.", "list": [{"between": ["the reactants' complex", "an adduct"], "is_a_saddle": true, "energy_kJ_per_mol": 55.7, "changing_bonds_ang": ["Si–F 2.23", "O–H 1.15", "F–H 1.30", "F–H 1.03", "F–H 1.21"]}, {"between": ["intermediate 1", "an adduct"], "is_a_saddle": true, "energy_kJ_per_mol": 57.6, "changing_bonds_ang": ["O–H 1.24", "F–H 1.14", "F–H 1.15", "O–H 1.18"]}, {"between": ["the products' complex", "an adduct"], "is_a_saddle": true, "energy_kJ_per_mol": 61.5, "changing_bonds_ang": ["Si–O 2.23"]}, {"between": ["the products' complex", "an adduct"], "is_a_saddle": true, "energy_kJ_per_mol": 74.2, "changing_bonds_ang": ["Si–O 2.11", "O–H 1.35", "O–H 1.24", "F–H 1.12", "F–H 1.04"]}, {"between": ["the reactants' complex", "an adduct"], "is_a_saddle": true, "energy_kJ_per_mol": 79.1, "changing_bonds_ang": ["Si–F 2.35", "O–H 1.41", "F–H 1.01"]}]}, "starts_in_the_search": 9721, "series": ["Si–OSiH₃, with OH or CH₃ on the centre, in which what changes is the number of CH₃ groups on the centre", "Si(CH₃)₂(OH)–OSiH₃ with each etchant"], "structures_ang": {"the separate cluster": ["C 1.816 -0.367 -0.385", "Si -0.008 -0.113 -0.574", "C -0.929 -1.588 -1.212", "O -0.174 1.186 -1.602", "O -0.674 0.280 0.891", "Si -0.570 1.307 2.169", "H 2.277 -0.633 -1.350", "H 2.020 -1.183 0.328", "H 2.305 0.546 -0.009", "H -0.834 -2.437 -0.515", "H -0.529 -1.900 -2.190", "H -2.001 -1.363 -1.333", "H -1.065 1.419 -1.903", "H 0.836 1.416 2.635", "H -1.414 0.773 3.263", "H -1.056 2.657 1.786"], "the reactants' complex": ["C -1.157 -2.917 -1.112", "Si -1.191 -1.350 -0.119", "C -2.891 -0.822 0.388", "O -0.315 -1.514 1.279", "O -0.479 -0.144 -1.003", "Si -0.148 0.443 -2.498", "F 0.608 3.422 -0.469", "F -0.921 2.790 1.104", "F 2.312 -1.730 1.066", "O 2.604 0.501 1.745", "O 0.141 0.883 2.644", "O 2.872 2.087 -0.359", "H -0.123 -3.203 -1.363", "H -1.717 -2.796 -2.055", "H -1.616 -3.745 -0.547", "H -2.854 0.114 0.969", "H -3.373 -1.595 1.008", "H -3.522 -0.652 -0.499", "H 0.654 -1.701 1.190", "H 1.292 0.786 -2.586", "H -0.464 -0.577 -3.531", "H -0.960 1.656 -2.755", "H -0.168 3.102 0.319", "H 2.489 -0.641 1.381", "H 2.722 1.090 0.939", "H 1.703 0.738 2.128", "H -0.159 0.037 2.242", "H -0.279 1.588 2.094", "H 2.918 1.558 -1.170", "H 2.021 2.592 -0.432"], "saddle 1": ["C -0.835 -0.335 -1.492", "Si -0.326 0.963 -0.256", "C -0.434 2.762 -0.740", "O 0.844 0.560 0.902", "O -1.643 0.812 0.858", "Si -2.260 1.772 2.039", "F 1.597 0.992 -1.428", "F 1.638 -3.123 -0.116", "F 4.984 -1.164 -1.681", "O 2.590 -1.272 -1.904", "O 0.563 -2.000 1.686", "O -2.130 -1.874 1.380", "H -0.412 -1.314 -1.217", "H -0.486 -0.090 -2.505", "H -1.932 -0.437 -1.509", "H -0.068 2.927 -1.762", "H 0.176 3.378 -0.059", "H -1.474 3.124 -0.680", "H 2.213 -1.907 -1.257", "H -3.280 2.700 1.485", "H -1.197 2.581 2.689", "H -2.905 0.908 3.057", "H 1.720 0.625 0.485", "H 1.145 -2.640 0.686", "H 3.960 -1.209 -1.762", "H 2.169 -0.367 -1.709", "H -0.423 -2.101 1.607", "H 0.713 -1.034 1.489", "H -2.441 -2.316 0.576", "H -2.065 -0.921 1.138"], "intermediate 1": ["C -1.257 -0.250 -1.242", "Si -0.633 0.945 0.068", "C -0.887 2.798 -0.113", "O 0.103 0.351 1.502", "O 1.054 0.973 -0.682", "Si 1.859 1.947 -1.708", "F -2.187 0.762 0.996", "F 0.557 -3.331 0.434", "F 4.064 -1.228 0.974", "O 2.219 -1.453 -0.580", "O -0.604 -2.135 2.110", "O -3.189 -1.639 1.509", "H -0.851 0.005 -2.233", "H -2.355 -0.283 -1.305", "H -0.906 -1.268 -1.003", "H -0.793 3.101 -1.171", "H -0.113 3.347 0.448", "H -1.872 3.133 0.244", "H 1.575 -2.117 -0.243", "H 2.236 3.244 -1.082", "H 1.068 2.255 -2.933", "H 3.111 1.265 -2.132", "H 1.069 0.349 1.419", "H 0.002 -2.805 1.201", "H 3.281 -1.323 0.334", "H 1.737 -0.582 -0.629", "H -1.580 -2.115 1.912", "H -0.317 -1.186 1.960", "H -3.484 -2.039 0.677", "H -2.907 -0.722 1.268"], "saddle 2": ["C 1.183 0.976 -0.778", "Si 0.614 0.334 0.888", "C -1.164 0.545 1.444", "O 1.671 -0.594 1.828", "O 0.156 -1.360 0.079", "Si 0.637 -2.864 0.568", "F -2.146 2.771 -1.398", "F -2.893 0.621 -1.859", "F 1.164 1.799 1.764", "O 0.500 -0.909 -3.826", "O 0.427 2.280 4.319", "O -1.283 -1.288 -1.859", "H 0.361 0.919 -1.509", "H 1.534 2.017 -0.736", "H 2.001 0.346 -1.165", "H -1.365 -0.147 2.280", "H -1.385 1.566 1.787", "H -1.863 0.287 0.635", "H 2.155 -0.079 2.489", "H 0.256 -3.150 1.972", "H -0.080 -3.830 -0.308", "H 2.092 -3.087 0.393", "H -1.931 -0.500 -1.839", "H 1.211 2.637 4.762", "H 0.131 -0.611 -4.673", "H 1.045 -0.166 -3.520", "H 0.716 2.119 3.393", "H -2.473 1.809 -1.598", "H -0.673 -1.142 -2.634", "H -0.599 -1.300 -0.899"], "the products' complex": ["C 1.960 1.435 0.593", "Si 0.246 2.099 0.775", "C -0.268 3.359 -0.470", "O -0.884 0.900 0.794", "O -0.124 -1.472 1.646", "Si 0.795 -1.799 2.976", "F 0.182 2.824 2.246", "F -0.045 -2.887 -0.372", "F -0.224 0.450 -3.103", "O -2.050 0.232 -1.580", "O -2.388 -2.415 -1.344", "O 1.501 -1.515 -2.049", "H 2.226 0.776 1.435", "H 2.692 2.258 0.558", "H 2.047 0.853 -0.339", "H 0.390 4.242 -0.426", "H -0.210 2.936 -1.486", "H -1.305 3.688 -0.292", "H -0.614 0.004 1.152", "H 0.721 -0.607 3.854", "H 0.282 -2.985 3.710", "H 2.211 -2.054 2.602", "H -0.080 -2.085 0.819", "H -1.034 0.365 -2.440", "H -1.696 0.497 -0.694", "H -1.482 -2.660 -0.996", "H -2.461 -2.852 -2.206", "H 0.924 -0.824 -2.427", "H -2.233 -0.748 -1.507", "H 0.920 -2.019 -1.428"]}, "run_times": ["search by a learned potential (OrbMol-v2) plus a model of solvation (30 atoms): 1,013 s on 32 vCPUs (AMD EPYC).", "convergence of saddles, with the descents to their ends, by B3LYP-D4 in C-PCM water, in PySCF, 8 runs (30 atoms): 502 to 1,398 s each on 8 vCPUs (AMD EPYC, Intel Xeon).", "relaxation of the lowest candidates by B3LYP-D4 in C-PCM water, in PySCF, 5 runs (30 atoms): 76 to 883 s each on 8 vCPUs (AMD EPYC, Intel Xeon).", "vibrations by B3LYP-D4 in C-PCM water, in PySCF, 5 runs (30 atoms): 468 to 839 s each on 32 vCPUs (AMD EPYC, Intel Xeon).", "def2-TZVPD single points in PySCF, in four functionals in SMD water, and in ωB97M-V also in C-PCM and a vacuum, 10 runs (30 atoms): 607 to 894 s each on 8 vCPUs (AMD EPYC, Intel Xeon).", "search by a learned potential (OrbMol-v2) plus a model of solvation, 3 runs (12 to 16 atoms): 17 to 416 s each on 16 vCPUs (AMD EPYC, Intel Xeon).", "relaxation of the lowest candidates by B3LYP-D4 in C-PCM water, in PySCF, 5 runs (2 to 16 atoms): 12 to 162 s each on 4 vCPUs (AMD EPYC).", "vibrations by B3LYP-D4 in C-PCM water, in PySCF (16 atoms): 156 s on 16 vCPUs (AMD EPYC).", "vibrations by B3LYP-D4 in C-PCM water, in PySCF, 4 runs (2 to 14 atoms): 7 to 177 s each on 4 vCPUs (AMD EPYC).", "search by a learned potential (OrbMol-v2) plus a model of solvation, 2 runs (2 to 6 atoms): 11 to 18 s each on 4 vCPUs (AMD EPYC).", "def2-TZVPD single points in PySCF, in four functionals in SMD water, and in ωB97M-V also in C-PCM and a vacuum, 5 runs (2 to 16 atoms): 11 to 234 s each on 4 vCPUs (AMD EPYC)."]}